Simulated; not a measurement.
{"formula": "Co3MnS4", "space_group": "P-43m", "property": "electric field gradients and quadrupole couplings", "method": {"name": "r²SCAN", "program": "dft", "known_error": "In our tests on 74 crystals, none a known magnet or with a U, 83 quadrupole couplings lay typically 10% from the measured ones, but small ones can be far off, and in four salts with nearly degenerate d orbitals Fe's Mössbauer splittings were mostly 1.6 to 3 times too large."}, "notes": ["The gradients are for atoms at rest. Vzz is the tensor's principal value of largest size. A coupling is the size of eQVzz/h, for the isotope's tabulated quadrupole moment Q (Stone, IAEA, INDC(NDS)-0833, 2021).", "The gradients are those of the magnetic state, whose order, uneven filling of the orbitals or slight distortion can give a site a gradient or an asymmetry that the structure's symmetry forbids. Where it makes a site's atoms differ, the largest is given. An NQR line leaves out the hyperfine field of that order, which would split it.", "The remaining notes are on the crystal's structure and ground state.", "r²SCAN's large moments can open a gap in a chalcogenide or pnictide of Fe, Co or Ni that is really a metal, as FeSe is, though a real gap may also be over twice as wide.", "r²SCAN can choose the wrong magnetic order, or give one to a crystal that really has none."], "values": {"sites": {"Co": {"Vzz_1e21_V_per_m2": -2.73, "asymmetry": 0.0, "Vzz_axis": "along ⟨100⟩", "isotope": "59Co", "quadrupole_coupling_size_MHz": 27.8, "highest_NQR_line_MHz": 5.95}, "Mn": {"Vzz_1e21_V_per_m2": 0.0}, "S": {"Vzz_1e21_V_per_m2": -1.41, "asymmetry": 0.0, "isotope": "33S", "quadrupole_coupling_size_MHz": 2.37, "highest_NQR_line_MHz": 1.19}}}, "structure": {"cell": {"a": 5.367}, "sites": [["Co", "3c", 0, 0.5, 0.5], ["Mn", "1b", 0.5, 0.5, 0.5], ["S", "4e", 0.2562, 0.2562, 0.2562]], "relaxed_in": "r²SCAN", "starting_structure": "a calculated one from the Alexandria database"}, "ground_state": {"method": "r²SCAN", "program": "dft", "energy_above_hull_meV_per_atom": 132, "magnetic_order": "ferrimagnetic"}, "notes_on_the_results": {"notes": ["Among the atoms of Co, Vzz lies along 3 different directions.", "By Löwdin's projections, Co's d orbitals hold 7.58 electrons, and dxy + dx²−y² − (dxz + dyz)/2 − dz² is 0.00, with z along the axis of Vzz. These counts move charge from anions to cations, so they compare only between sites with like neighbours, and to about 0.03 electron. A positive imbalance makes Vzz more positive, but uneven p orbitals, which aren't counted, often outweigh it."]}, "run_times": {"this_property": ["r²SCAN single point with electric field gradients (8 atoms, 864 k-points, spin-polarised): 71 s on 4 vCPUs (AMD EPYC).", "r²SCAN single point (8 atoms, 864 k-points, spin-polarised): 2.0 min on 4 vCPUs (AMD EPYC).", "Together these used 13 vCPU-minutes."]}}